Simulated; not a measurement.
{"series": "Core levels of the products of the adsorption of SiH2(NHtBu)2 on Ru(0001)", "what_changes": "how the surface is ended", "about": "These values are gathered from the members' own records, and the series may have further members that aren't given here. A pair of members is compared in the methods that have both. The methods disagree on it if two put it in opposite orders, each by more than any stated margin, and it's otherwise too close to tell if one is within that margin. Signs are counted likewise. A percentage is null where the mean size is within the margin. Agreement between methods doesn't show that they're right.", "quantities": [{"quantity": "Si 2p3/2 binding energy from the Fermi level, in eV", "methods_and_checks": ["Plane-wave PAW DFT in VASP 6.6.1, as the difference of total energies with and without a core hole, corrected on a surface for the hole's periodic images. Each functional takes the same structure, which r²SCAN+rVV10 in our DFT code relaxed, mostly from a learned potential's proposal. Each element's binding energies are tied to one measured line, so the functionals' agreement on their size shows little, and it's their changes between members that test them. The runs have a frozen core, and on our test molecules r²SCAN's 2p shifts of Al, Si, P and S were on average 6 to 7% larger than all-electron PySCF's, by up to 0.6 eV, and some metals' were off by as large a share or more. A small shift whose initial- and final-state parts nearly cancel can be off by a larger one. A member with unlike atoms of an element gives the sort that its note names. Unless the quantity names an element, that atom can be of another element from one member to the next, as the one that binds comes first. Outside metals each face has its own zero, its vacuum level, so a change of binding energy between faces includes that of their potentials, and spectra wouldn't show it as it stands. Members can differ in their site and coverage, and their own records have the known errors."], "members": [{"member": "bare Ru(0001)", "note": "2p3/2 of Si in C8H21N2Si, bonded to 2 N and H, and to 2 Ru of the surface; its sort is unchecked against measurements", "r²SCAN": 100.18, "RPBE": 100.19, "PBEsol": 100.2}, {"member": "Ru(0001), with a full layer of H in fcc hollows", "note": "2p3/2 of Si in C8H23N2Si, bonded to 2 H and 2 N, and to 2 Ru of the surface; its sort is unchecked against measurements", "r²SCAN": 101.26, "RPBE": 101.2, "PBEsol": 101.19}, {"member": "Ru(0001), with a quarter layer of O in hcp hollows (2×2)", "note": "2p3/2 of Si in C8H20N2Si, bonded to 2 N, and to O and Ru of the surface; its sort is unchecked against measurements", "r²SCAN": 100.54, "RPBE": 100.53, "PBEsol": 100.51}], "agreement": {"margin": 0.1, "all methods": {"on_each_member's_sign": {"agree": 3, "disagree": 0}, "on_each_pair's_order": {"agree": 3, "disagree": 0}}, "RPBE against r²SCAN": {"on_each_member's_sign": {"agree": 3, "disagree": 0}, "on_each_pair's_order": {"agree": 3, "disagree": 0}, "mean_difference": -0.02, "mean_absolute_difference_as_percent_of_the_mean_size": 0.0, "mean_absolute_difference_in_changes_between_members_as_percent_of_their_mean_size": 6.5}, "PBEsol against r²SCAN": {"on_each_member's_sign": {"agree": 3, "disagree": 0}, "on_each_pair's_order": {"agree": 3, "disagree": 0}, "mean_difference": -0.0267, "mean_absolute_difference_as_percent_of_the_mean_size": 0.0, "mean_absolute_difference_in_changes_between_members_as_percent_of_their_mean_size": 8.3}}}, {"quantity": "shift from free SiH2(NHtBu)2's Si bonded to 2 H and 2 N, in eV", "methods_and_checks": ["Plane-wave PAW DFT in VASP 6.6.1, as the difference of total energies with and without a core hole, corrected on a surface for the hole's periodic images. Each functional takes the same structure, which r²SCAN+rVV10 in our DFT code relaxed, mostly from a learned potential's proposal. Each element's binding energies are tied to one measured line, so the functionals' agreement on their size shows little, and it's their changes between members that test them. The runs have a frozen core, and on our test molecules r²SCAN's 2p shifts of Al, Si, P and S were on average 6 to 7% larger than all-electron PySCF's, by up to 0.6 eV, and some metals' were off by as large a share or more. A small shift whose initial- and final-state parts nearly cancel can be off by a larger one. A member with unlike atoms of an element gives the sort that its note names. Unless the quantity names an element, that atom can be of another element from one member to the next, as the one that binds comes first. Outside metals each face has its own zero, its vacuum level, so a change of binding energy between faces includes that of their potentials, and spectra wouldn't show it as it stands. Members can differ in their site and coverage, and their own records have the known errors."], "members": [{"member": "bare Ru(0001)", "note": "2p3/2 of Si in C8H21N2Si, bonded to 2 N and H, and to 2 Ru of the surface; counted from free SiH2(NHtBu)2's Si bonded to 2 H and 2 N; its sort is unchecked against measurements", "r²SCAN": -1.05, "RPBE": -1.11, "PBEsol": -0.84}, {"member": "Ru(0001), with a full layer of H in fcc hollows", "note": "2p3/2 of Si in C8H23N2Si, bonded to 2 H and 2 N, and to 2 Ru of the surface; counted from free SiH2(NHtBu)2's Si bonded to 2 H and 2 N; its sort is unchecked against measurements", "r²SCAN": -0.01, "RPBE": -0.12, "PBEsol": 0.01}, {"member": "Ru(0001), with a quarter layer of O in hcp hollows (2×2)", "note": "2p3/2 of Si in C8H20N2Si, bonded to 2 N, and to O and Ru of the surface; counted from free SiH2(NHtBu)2's Si bonded to 2 H and 2 N; its sort is unchecked against measurements", "r²SCAN": -0.52, "RPBE": -0.61, "PBEsol": -0.4}], "agreement": {"margin": 0.1, "all methods": {"on_each_member's_sign": {"agree": 2, "disagree": 0, "too_close_to_tell": 1}, "on_each_pair's_order": {"agree": 3, "disagree": 0}}, "RPBE against r²SCAN": {"on_each_member's_sign": {"agree": 2, "disagree": 0, "too_close_to_tell": 1}, "on_each_pair's_order": {"agree": 3, "disagree": 0}, "mean_difference": -0.0867, "mean_absolute_difference_as_percent_of_the_mean_size": 16.5, "mean_absolute_difference_in_changes_between_members_as_percent_of_their_mean_size": 4.8}, "PBEsol against r²SCAN": {"on_each_member's_sign": {"agree": 2, "disagree": 0, "too_close_to_tell": 1}, "on_each_pair's_order": {"agree": 3, "disagree": 0}, "mean_difference": 0.117, "mean_absolute_difference_as_percent_of_the_mean_size": 22.2, "mean_absolute_difference_in_changes_between_members_as_percent_of_their_mean_size": 18.3}}}, {"quantity": "N 1s binding energy from the Fermi level, in eV", "methods_and_checks": ["Plane-wave PAW DFT in VASP 6.6.1, as the difference of total energies with and without a core hole, corrected on a surface for the hole's periodic images. Each functional takes the same structure, which r²SCAN+rVV10 in our DFT code relaxed, mostly from a learned potential's proposal. Each element's binding energies are tied to one measured line, so the functionals' agreement on their size shows little, and it's their changes between members that test them. The runs have a frozen core, and on our test molecules r²SCAN's 2p shifts of Al, Si, P and S were on average 6 to 7% larger than all-electron PySCF's, by up to 0.6 eV, and some metals' were off by as large a share or more. A small shift whose initial- and final-state parts nearly cancel can be off by a larger one. A member with unlike atoms of an element gives the sort that its note names. Unless the quantity names an element, that atom can be of another element from one member to the next, as the one that binds comes first. Outside metals each face has its own zero, its vacuum level, so a change of binding energy between faces includes that of their potentials, and spectra wouldn't show it as it stands. Members can differ in their site and coverage, and their own records have the known errors."], "members": [{"member": "bare Ru(0001)", "note": "1s of N in C8H21N2Si, bonded to H, C and Si, and to Ru of the surface; its sort is unchecked against measurements", "r²SCAN": 398.48, "RPBE": 398.51, "PBEsol": 398.58}, {"member": "Ru(0001), with a full layer of H in fcc hollows", "note": "1s of N in C8H23N2Si, bonded to 2 H, C and Si; its sort is unchecked against measurements", "r²SCAN": 400.88, "RPBE": 400.85, "PBEsol": 400.81}, {"member": "Ru(0001), with a quarter layer of O in hcp hollows (2×2)", "note": "1s of N in C8H20N2Si, bonded to H, C and Si, and to Ru of the surface; its sort is unchecked against measurements", "r²SCAN": 398.28, "RPBE": 398.34, "PBEsol": 398.41}], "agreement": {"margin": 0.1, "all methods": {"on_each_member's_sign": {"agree": 3, "disagree": 0}, "on_each_pair's_order": {"agree": 3, "disagree": 0}}, "RPBE against r²SCAN": {"on_each_member's_sign": {"agree": 3, "disagree": 0}, "on_each_pair's_order": {"agree": 3, "disagree": 0}, "mean_difference": 0.02, "mean_absolute_difference_as_percent_of_the_mean_size": 0.0, "mean_absolute_difference_in_changes_between_members_as_percent_of_their_mean_size": 3.5}, "PBEsol against r²SCAN": {"on_each_member's_sign": {"agree": 3, "disagree": 0}, "on_each_pair's_order": {"agree": 3, "disagree": 0}, "mean_difference": 0.0533, "mean_absolute_difference_as_percent_of_the_mean_size": 0.0, "mean_absolute_difference_in_changes_between_members_as_percent_of_their_mean_size": 7.7}}}, {"quantity": "shift from free SiH2(NHtBu)2's N bonded to H, C and Si, in eV", "methods_and_checks": ["Plane-wave PAW DFT in VASP 6.6.1, as the difference of total energies with and without a core hole, corrected on a surface for the hole's periodic images. Each functional takes the same structure, which r²SCAN+rVV10 in our DFT code relaxed, mostly from a learned potential's proposal. Each element's binding energies are tied to one measured line, so the functionals' agreement on their size shows little, and it's their changes between members that test them. The runs have a frozen core, and on our test molecules r²SCAN's 2p shifts of Al, Si, P and S were on average 6 to 7% larger than all-electron PySCF's, by up to 0.6 eV, and some metals' were off by as large a share or more. A small shift whose initial- and final-state parts nearly cancel can be off by a larger one. A member with unlike atoms of an element gives the sort that its note names. Unless the quantity names an element, that atom can be of another element from one member to the next, as the one that binds comes first. Outside metals each face has its own zero, its vacuum level, so a change of binding energy between faces includes that of their potentials, and spectra wouldn't show it as it stands. Members can differ in their site and coverage, and their own records have the known errors."], "members": [{"member": "bare Ru(0001)", "note": "1s of N in C8H21N2Si, bonded to H, C and Si, and to Ru of the surface; counted from free SiH2(NHtBu)2's N bonded to H, C and Si; its sort is unchecked against measurements", "r²SCAN": -0.03, "RPBE": -0.11, "PBEsol": 0.09}, {"member": "Ru(0001), with a full layer of H in fcc hollows", "note": "1s of N in C8H23N2Si, bonded to 2 H, C and Si; counted from free SiH2(NHtBu)2's N bonded to H, C and Si; its sort is unchecked against measurements", "r²SCAN": 2.33, "RPBE": 2.21, "PBEsol": 2.18}, {"member": "Ru(0001), with a quarter layer of O in hcp hollows (2×2)", "note": "1s of N in C8H20N2Si, bonded to H, C and Si, and to Ru of the surface; counted from free SiH2(NHtBu)2's N bonded to H, C and Si; its sort is unchecked against measurements", "r²SCAN": -0.06, "RPBE": -0.13, "PBEsol": 0.05}], "agreement": {"margin": 0.1, "all methods": {"on_each_member's_sign": {"agree": 1, "disagree": 0, "too_close_to_tell": 2}, "on_each_pair's_order": {"agree": 2, "disagree": 0, "too_close_to_tell": 1}}, "RPBE against r²SCAN": {"on_each_member's_sign": {"agree": 1, "disagree": 0, "too_close_to_tell": 2}, "on_each_pair's_order": {"agree": 2, "disagree": 0, "too_close_to_tell": 1}, "mean_difference": -0.09, "mean_absolute_difference_as_percent_of_the_mean_size": 11.2, "mean_absolute_difference_in_changes_between_members_as_percent_of_their_mean_size": 2.1}, "PBEsol against r²SCAN": {"on_each_member's_sign": {"agree": 1, "disagree": 0, "too_close_to_tell": 2}, "on_each_pair's_order": {"agree": 2, "disagree": 0, "too_close_to_tell": 1}, "mean_difference": 0.0267, "mean_absolute_difference_as_percent_of_the_mean_size": 15.7, "mean_absolute_difference_in_changes_between_members_as_percent_of_their_mean_size": 11.3}}}, {"quantity": "C 1s binding energy from the Fermi level, in eV", "methods_and_checks": ["Plane-wave PAW DFT in VASP 6.6.1, as the difference of total energies with and without a core hole, corrected on a surface for the hole's periodic images. Each functional takes the same structure, which r²SCAN+rVV10 in our DFT code relaxed, mostly from a learned potential's proposal. Each element's binding energies are tied to one measured line, so the functionals' agreement on their size shows little, and it's their changes between members that test them. The runs have a frozen core, and on our test molecules r²SCAN's 2p shifts of Al, Si, P and S were on average 6 to 7% larger than all-electron PySCF's, by up to 0.6 eV, and some metals' were off by as large a share or more. A small shift whose initial- and final-state parts nearly cancel can be off by a larger one. A member with unlike atoms of an element gives the sort that its note names. Unless the quantity names an element, that atom can be of another element from one member to the next, as the one that binds comes first. Outside metals each face has its own zero, its vacuum level, so a change of binding energy between faces includes that of their potentials, and spectra wouldn't show it as it stands. Members can differ in their site and coverage, and their own records have the known errors."], "members": [{"member": "bare Ru(0001)", "note": "1s of C in C8H21N2Si, bonded to N and 3 C; the mean of 1 at 286.01 and 1 at 286.05 in r²SCAN; its own record has a doubt; its sort is unchecked against measurements", "r²SCAN": 286.03, "RPBE": 286.03, "PBEsol": 286.05}, {"member": "Ru(0001), with a full layer of H in fcc hollows", "note": "1s of C in C8H23N2Si, bonded to N and 3 C; the mean of 1 at 286.62 and 1 at 287.28 in r²SCAN; its own record has a doubt; its sort is unchecked against measurements. With a hole in every cell the work function is under 2 eV, so the species probably draws too many electrons.", "r²SCAN": 286.95, "RPBE": 286.93, "PBEsol": 286.97}, {"member": "Ru(0001), with a quarter layer of O in hcp hollows (2×2)", "note": "1s of C in C8H20N2Si, bonded to N and 3 C; the mean of 1 at 285.77 and 1 at 285.91 in r²SCAN; its sort is unchecked against measurements", "r²SCAN": 285.84, "RPBE": 285.88, "PBEsol": 285.91}], "agreement": {"margin": 0.1, "all methods": {"on_each_member's_sign": {"agree": 3, "disagree": 0}, "on_each_pair's_order": {"agree": 3, "disagree": 0}}, "RPBE against r²SCAN": {"on_each_member's_sign": {"agree": 3, "disagree": 0}, "on_each_pair's_order": {"agree": 3, "disagree": 0}, "mean_difference": 0.00667, "mean_absolute_difference_as_percent_of_the_mean_size": 0.0, "mean_absolute_difference_in_changes_between_members_as_percent_of_their_mean_size": 5.4}, "PBEsol against r²SCAN": {"on_each_member's_sign": {"agree": 3, "disagree": 0}, "on_each_pair's_order": {"agree": 3, "disagree": 0}, "mean_difference": 0.0367, "mean_absolute_difference_as_percent_of_the_mean_size": 0.0, "mean_absolute_difference_in_changes_between_members_as_percent_of_their_mean_size": 4.5}}}, {"quantity": "shift from free SiH2(NHtBu)2's C bonded to N and 3 C, in eV", "methods_and_checks": ["Plane-wave PAW DFT in VASP 6.6.1, as the difference of total energies with and without a core hole, corrected on a surface for the hole's periodic images. Each functional takes the same structure, which r²SCAN+rVV10 in our DFT code relaxed, mostly from a learned potential's proposal. Each element's binding energies are tied to one measured line, so the functionals' agreement on their size shows little, and it's their changes between members that test them. The runs have a frozen core, and on our test molecules r²SCAN's 2p shifts of Al, Si, P and S were on average 6 to 7% larger than all-electron PySCF's, by up to 0.6 eV, and some metals' were off by as large a share or more. A small shift whose initial- and final-state parts nearly cancel can be off by a larger one. A member with unlike atoms of an element gives the sort that its note names. Unless the quantity names an element, that atom can be of another element from one member to the next, as the one that binds comes first. Outside metals each face has its own zero, its vacuum level, so a change of binding energy between faces includes that of their potentials, and spectra wouldn't show it as it stands. Members can differ in their site and coverage, and their own records have the known errors."], "members": [{"member": "bare Ru(0001)", "note": "1s of C in C8H21N2Si, bonded to N and 3 C; the mean of 1 at -0.35 and 1 at -0.31 in r²SCAN; counted from free SiH2(NHtBu)2's C bonded to N and 3 C; its own record has a doubt; its sort is unchecked against measurements", "r²SCAN": -0.33, "RPBE": -0.44, "PBEsol": -0.29}, {"member": "Ru(0001), with a full layer of H in fcc hollows", "note": "1s of C in C8H23N2Si, bonded to N and 3 C; the mean of 1 at 0.22 and 1 at 0.88 in r²SCAN; counted from free SiH2(NHtBu)2's C bonded to N and 3 C; its own record has a doubt; its sort is unchecked against measurements. With a hole in every cell the work function is under 2 eV, so the species probably draws too many electrons.", "r²SCAN": 0.55, "RPBE": 0.43, "PBEsol": 0.48}, {"member": "Ru(0001), with a quarter layer of O in hcp hollows (2×2)", "note": "1s of C in C8H20N2Si, bonded to N and 3 C; the mean of 1 at -0.42 and 1 at -0.29 in r²SCAN; counted from free SiH2(NHtBu)2's C bonded to N and 3 C; its sort is unchecked against measurements", "r²SCAN": -0.35, "RPBE": -0.43, "PBEsol": -0.3}], "agreement": {"margin": 0.1, "all methods": {"on_each_member's_sign": {"agree": 3, "disagree": 0}, "on_each_pair's_order": {"agree": 2, "disagree": 0, "too_close_to_tell": 1}}, "RPBE against r²SCAN": {"on_each_member's_sign": {"agree": 3, "disagree": 0}, "on_each_pair's_order": {"agree": 2, "disagree": 0, "too_close_to_tell": 1}, "mean_difference": -0.103, "mean_absolute_difference_as_percent_of_the_mean_size": 25.2, "mean_absolute_difference_in_changes_between_members_as_percent_of_their_mean_size": 4.4}, "PBEsol against r²SCAN": {"on_each_member's_sign": {"agree": 3, "disagree": 0}, "on_each_pair's_order": {"agree": 2, "disagree": 0, "too_close_to_tell": 1}, "mean_difference": 0.00667, "mean_absolute_difference_as_percent_of_the_mean_size": 13.0, "mean_absolute_difference_in_changes_between_members_as_percent_of_their_mean_size": 13.3}}}, {"quantity": "shift from free SiH2(NHtBu)2's C bonded to 3 H and C, in eV", "methods_and_checks": ["Plane-wave PAW DFT in VASP 6.6.1, as the difference of total energies with and without a core hole, corrected on a surface for the hole's periodic images. Each functional takes the same structure, which r²SCAN+rVV10 in our DFT code relaxed, mostly from a learned potential's proposal. Each element's binding energies are tied to one measured line, so the functionals' agreement on their size shows little, and it's their changes between members that test them. The runs have a frozen core, and on our test molecules r²SCAN's 2p shifts of Al, Si, P and S were on average 6 to 7% larger than all-electron PySCF's, by up to 0.6 eV, and some metals' were off by as large a share or more. A small shift whose initial- and final-state parts nearly cancel can be off by a larger one. A member with unlike atoms of an element gives the sort that its note names. Unless the quantity names an element, that atom can be of another element from one member to the next, as the one that binds comes first. Outside metals each face has its own zero, its vacuum level, so a change of binding energy between faces includes that of their potentials, and spectra wouldn't show it as it stands. Members can differ in their site and coverage, and their own records have the known errors."], "members": [{"member": "bare Ru(0001)", "note": "1s of C in C8H21N2Si, bonded to 3 H and C; the mean of 3 at -0.43 and 3 at -0.67 in r²SCAN; counted from free SiH2(NHtBu)2's C bonded to 3 H and C; its own record has a doubt; its sort is unchecked against measurements", "r²SCAN": -0.55, "RPBE": -0.66, "PBEsol": -0.51}, {"member": "Ru(0001), with a full layer of H in fcc hollows", "note": "1s of C in C8H23N2Si, bonded to 3 H and C; the mean of 1 at -0.45 and 5 at 0.19 in r²SCAN; counted from free SiH2(NHtBu)2's C bonded to 3 H and C; its own record has a doubt; its sort is unchecked against measurements. With a hole in every cell the work function is under 2 eV, so the species probably draws too many electrons.", "r²SCAN": 0.09, "RPBE": -0.01, "PBEsol": 0.02}, {"member": "Ru(0001), with a quarter layer of O in hcp hollows (2×2)", "note": "1s of C in C8H20N2Si, bonded to 3 H and C; the mean of 5 at -0.45 and 1 at -0.63 in r²SCAN; counted from free SiH2(NHtBu)2's C bonded to 3 H and C; its sort is unchecked against measurements", "r²SCAN": -0.48, "RPBE": -0.55, "PBEsol": -0.42}], "agreement": {"margin": 0.1, "all methods": {"on_each_member's_sign": {"agree": 2, "disagree": 0, "too_close_to_tell": 1}, "on_each_pair's_order": {"agree": 2, "disagree": 0, "too_close_to_tell": 1}}, "RPBE against r²SCAN": {"on_each_member's_sign": {"agree": 2, "disagree": 0, "too_close_to_tell": 1}, "on_each_pair's_order": {"agree": 2, "disagree": 0, "too_close_to_tell": 1}, "mean_difference": -0.0933, "mean_absolute_difference_as_percent_of_the_mean_size": 25.0, "mean_absolute_difference_in_changes_between_members_as_percent_of_their_mean_size": 6.2}, "PBEsol against r²SCAN": {"on_each_member's_sign": {"agree": 2, "disagree": 0, "too_close_to_tell": 1}, "on_each_pair's_order": {"agree": 2, "disagree": 0, "too_close_to_tell": 1}, "mean_difference": 0.01, "mean_absolute_difference_as_percent_of_the_mean_size": 15.2, "mean_absolute_difference_in_changes_between_members_as_percent_of_their_mean_size": 20.3}}}, {"quantity": "shift from the substrate's own line, of a surface atom that the species has changed, in eV", "methods_and_checks": ["Plane-wave PAW DFT in VASP 6.6.1, as the difference of total energies with and without a core hole, corrected on a surface for the hole's periodic images. Each functional takes the same structure, which r²SCAN+rVV10 in our DFT code relaxed, mostly from a learned potential's proposal. Each element's binding energies are tied to one measured line, so the functionals' agreement on their size shows little, and it's their changes between members that test them. The runs have a frozen core, and on our test molecules r²SCAN's 2p shifts of Al, Si, P and S were on average 6 to 7% larger than all-electron PySCF's, by up to 0.6 eV, and some metals' were off by as large a share or more. A small shift whose initial- and final-state parts nearly cancel can be off by a larger one. A member with unlike atoms of an element gives the sort that its note names. Unless the quantity names an element, that atom can be of another element from one member to the next, as the one that binds comes first. Outside metals each face has its own zero, its vacuum level, so a change of binding energy between faces includes that of their potentials, and spectra wouldn't show it as it stands. Members can differ in their site and coverage, and their own records have the known errors."], "members": [{"member": "bare Ru(0001)", "note": "3d5/2 of surface Ru bonded to 9 Ru, and to N of the species; its sort is unchecked against measurements", "r²SCAN": -0.19, "RPBE": -0.18, "PBEsol": -0.16}, {"member": "Ru(0001), with a full layer of H in fcc hollows", "note": "3d5/2 of surface Ru bonded to 3 H and 9 Ru, and to Si of the species; its sort is unchecked against measurements", "r²SCAN": 0.02, "RPBE": 0.0, "PBEsol": -0.04}, {"member": "Ru(0001), with a quarter layer of O in hcp hollows (2×2)", "note": "3d5/2 of surface Ru bonded to 9 Ru, and to N of the species; its sort is unchecked against measurements", "r²SCAN": -0.09, "RPBE": -0.09, "PBEsol": -0.08}], "agreement": {"margin": 0.1, "all methods": {"on_each_member's_sign": {"agree": 1, "disagree": 0, "too_close_to_tell": 2}, "on_each_pair's_order": {"agree": 1, "disagree": 0, "too_close_to_tell": 2}}, "RPBE against r²SCAN": {"on_each_member's_sign": {"agree": 1, "disagree": 0, "too_close_to_tell": 2}, "on_each_pair's_order": {"agree": 1, "disagree": 0, "too_close_to_tell": 2}, "mean_difference": -0.00333, "mean_absolute_difference_as_percent_of_the_mean_size": null, "mean_absolute_difference_in_changes_between_members_as_percent_of_their_mean_size": 14.3}, "PBEsol against r²SCAN": {"on_each_member's_sign": {"agree": 1, "disagree": 0, "too_close_to_tell": 2}, "on_each_pair's_order": {"agree": 1, "disagree": 0, "too_close_to_tell": 2}, "mean_difference": -0.00667, "mean_absolute_difference_as_percent_of_the_mean_size": null, "mean_absolute_difference_in_changes_between_members_as_percent_of_their_mean_size": 42.9}}}]}